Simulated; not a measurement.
{"formula": "C9H11CuNO3", "space_group": "P-1", "property": "electric field gradients and quadrupole couplings", "method": {"name": "r²SCAN+rVV10", "program": "dft", "known_error": "In our tests on 74 crystals, none a known magnet or with a U, 83 quadrupole couplings lay typically 10% from the measured ones, but small ones can be far off, and in four salts with nearly degenerate d orbitals Fe's Mössbauer splittings were mostly 1.6 to 3 times too large."}, "notes": ["The gradients are for atoms at rest. Vzz is the tensor's principal value of largest size. A coupling is the size of eQVzz/h, for the isotope's tabulated quadrupole moment Q (Stone, IAEA, INDC(NDS)-0833, 2021). A site's number counts its element's sites in the structure's order.", "The gradients are those of the magnetic state, whose order, uneven filling of the orbitals or slight distortion can give a site a gradient or an asymmetry that the structure's symmetry forbids. Where it makes a site's atoms differ, the largest is given. An NQR line leaves out the hyperfine field of that order, which would split it.", "Our tests had no ²H, and no ¹⁴N in a molecule. Where water or a CH₃, NH₃ or NH₄ group turns, a measured coupling is an average, and can be far smaller.", "The remaining notes are on the crystal's structure and ground state.", "r²SCAN binds monovalent Cu in oxides too weakly against divalent Cu and the metal, by about 0.1 eV for each Cu atom in our test against measurement. So it makes Cu₂O unstable against CuO and Cu, though the real one is stable.", "Without a U, the gap in r²SCAN+rVV10 of a compound with moments on an open d shell can be several times too narrow.", "r²SCAN+rVV10 can choose the wrong magnetic order, or give one to a crystal that really has none."], "caution": "Some of these results are doubtful; see the notes after them.", "values": {"sites": {"N": {"Vzz_1e21_V_per_m2": -5.41, "asymmetry": 0.05, "isotope": "14N", "quadrupole_coupling_size_MHz": 2.68, "highest_NQR_line_MHz": 2.04}, "H1": {"Vzz_1e21_V_per_m2": 2.64, "asymmetry": 0.06, "isotope": "2H", "quadrupole_coupling_size_MHz": 0.183, "highest_NQR_line_MHz": 0.14}, "H2": {"Vzz_1e21_V_per_m2": 2.59, "asymmetry": 0.05, "isotope": "2H", "quadrupole_coupling_size_MHz": 0.179, "highest_NQR_line_MHz": 0.137}, "H3": {"Vzz_1e21_V_per_m2": 2.73, "asymmetry": 0.04, "isotope": "2H", "quadrupole_coupling_size_MHz": 0.189, "highest_NQR_line_MHz": 0.144}, "H4": {"Vzz_1e21_V_per_m2": 2.79, "asymmetry": 0.07, "isotope": "2H", "quadrupole_coupling_size_MHz": 0.193, "highest_NQR_line_MHz": 0.148}, "H5": {"Vzz_1e21_V_per_m2": 2.82, "asymmetry": 0.07, "isotope": "2H", "quadrupole_coupling_size_MHz": 0.195, "highest_NQR_line_MHz": 0.149}, "H6": {"Vzz_1e21_V_per_m2": 2.71, "asymmetry": 0.07, "isotope": "2H", "quadrupole_coupling_size_MHz": 0.187, "highest_NQR_line_MHz": 0.144}, "H7": {"Vzz_1e21_V_per_m2": 2.82, "asymmetry": 0.05, "isotope": "2H", "quadrupole_coupling_size_MHz": 0.195, "highest_NQR_line_MHz": 0.149}, "H8": {"Vzz_1e21_V_per_m2": 2.57, "asymmetry": 0.03, "isotope": "2H", "quadrupole_coupling_size_MHz": 0.177, "highest_NQR_line_MHz": 0.134}, "H9": {"Vzz_1e21_V_per_m2": 2.83, "asymmetry": 0.03, "isotope": "2H", "quadrupole_coupling_size_MHz": 0.195, "highest_NQR_line_MHz": 0.148}, "H10": {"Vzz_1e21_V_per_m2": 2.83, "asymmetry": 0.03, "isotope": "2H", "quadrupole_coupling_size_MHz": 0.196, "highest_NQR_line_MHz": 0.148}, "H11": {"Vzz_1e21_V_per_m2": 2.67, "asymmetry": 0.02, "isotope": "2H", "quadrupole_coupling_size_MHz": 0.184, "highest_NQR_line_MHz": 0.139}, "Cu": {"Vzz_1e21_V_per_m2": -6.96, "asymmetry": 0.32, "Vzz_axis": "at 89° to its shortest bond (to O)", "isotope": "63Cu", "quadrupole_coupling_size_MHz": 37.0, "highest_NQR_line_MHz": 18.8}, "C1": {"Vzz_1e21_V_per_m2": 2.87, "asymmetry": 0.31}, "C2": {"Vzz_1e21_V_per_m2": 0.91, "asymmetry": 0.97}, "C3": {"Vzz_1e21_V_per_m2": 3.01, "asymmetry": 0.85}, "C4": {"Vzz_1e21_V_per_m2": 3.07, "asymmetry": 0.96}, "C5": {"Vzz_1e21_V_per_m2": 2.68, "asymmetry": 0.2}, "C6": {"Vzz_1e21_V_per_m2": 3.2, "asymmetry": 0.14}, "C7": {"Vzz_1e21_V_per_m2": 4.25, "asymmetry": 0.02}, "C8": {"Vzz_1e21_V_per_m2": 3.83, "asymmetry": 0.43}, "C9": {"Vzz_1e21_V_per_m2": 0.69, "asymmetry": 0.63}, "O1": {"Vzz_1e21_V_per_m2": -14.5, "asymmetry": 0.89, "isotope": "17O", "quadrupole_coupling_size_MHz": 8.99, "highest_NQR_line_MHz": 2.42}, "O2": {"Vzz_1e21_V_per_m2": 9.56, "asymmetry": 0.64, "isotope": "17O", "quadrupole_coupling_size_MHz": 5.92, "highest_NQR_line_MHz": 1.66}, "O3": {"Vzz_1e21_V_per_m2": -12.9, "asymmetry": 0.36, "isotope": "17O", "quadrupole_coupling_size_MHz": 7.98, "highest_NQR_line_MHz": 2.34}}}, "structure": {"cell": {"a": 7.225, "b": 7.8, "c": 8.513, "alpha": 99.83, "beta": 103.74, "gamma": 95.06}, "sites": [["N", "2i", 0.2164, 0.3669, 0.4823], ["H", "2i", 0.0236, 0.9237, 0.1302], ["H", "2i", 0.1069, 0.8964, 0.8415], ["H", "2i", 0.2095, 0.1814, 0.098], ["H", "2i", 0.2365, 0.5308, 0.7033], ["H", "2i", 0.2249, 0.4799, 0.1217], ["H", "2i", 0.28, 0.8078, 0.596], ["H", "2i", 0.2681, 0.7815, 0.2979], ["H", "2i", 0.3286, 0.1093, 0.2758], ["H", "2i", 0.3042, 0.7271, 0.0041], ["H", "2i", 0.4802, 0.6187, 0.9259], ["H", "2i", 0.4597, 0.8428, 0.9159], ["Cu", "2i", 0.1385, 0.1678, 0.5772], ["C", "2i", 0.0226, 0.0478, 0.2132], ["C", "2i", 0.2035, 0.1703, 0.2228], ["C", "2i", 0.2154, 0.3501, 0.3217], ["C", "2i", 0.2378, 0.5281, 0.576], ["C", "2i", 0.2295, 0.4983, 0.2519], ["C", "2i", 0.2591, 0.6802, 0.5154], ["C", "2i", 0.2523, 0.6646, 0.3489], ["C", "2i", 0.4109, 0.1966, 0.842], ["C", "2i", 0.4509, 0.7422, -0.0099], ["O", "2i", 0.0192, 0.0154, 0.3686], ["O", "2i", 0.2655, 0.2802, 0.8064], ["O", "2i", 0.4396, 0.0702, 0.7441]], "relaxed_in": "r²SCAN+rVV10", "starting_structure": "a measured one from the Crystallography Open Database"}, "ground_state": {"method": "r²SCAN+rVV10", "program": "dft", "energy_above_hull_meV_per_atom": 188, "magnetic_order": "antiferromagnetic"}, "notes_on_the_results": {"notes": ["By Löwdin's projections, Cu's d orbitals hold 9.32 electrons, and dxy + dx²−y² − (dxz + dyz)/2 − dz² is −0.55, with z along the axis of Vzz. These counts move charge from anions to cations, so they compare only between sites with like neighbours, and to about 0.03 electron. A positive imbalance makes Vzz more positive, but uneven p orbitals, which aren't counted, often outweigh it.", "Where the asymmetry is near 1, Vzz's sign and axis say little.", "The remaining notes are on the crystal's structure and ground state.", "Its volume ends 8% smaller and its cell's a ends 6% shorter than in the measured structure from which it began. The calculation leaves out thermal and zero-point expansion."]}, "run_times": {"this_property": ["r²SCAN+rVV10 single point with electric field gradients (50 atoms, 96 k-points, spin-polarised): 2.4 min on 16 vCPUs (AMD EPYC).", "r²SCAN+rVV10 single point (50 atoms, 96 k-points, spin-polarised): 2.8 min on 16 vCPUs (AMD EPYC).", "Together these used 84 vCPU-minutes."]}}